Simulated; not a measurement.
{"formula": "Re4Si7", "space_group": "Cm", "property": "the paramagnet's gap, local moments and mass enhancement, from its d electrons' repulsion", "method": {"name": "DFT+DMFT, starting from the crystal as relaxed in r²SCAN", "program": "w2dynamics 1.1.5; Quantum ESPRESSO 7.5; TRIQS 4.0.2", "settings": {"double_counting": "fixed", "kelvin": 600, "anion_u": true}, "run_in": "r²SCAN+DMFT at 600 K with a fixed double counting", "by_quantity": ["band gap: r²SCAN+DMFT at 600 K with a fixed double counting, paramagnetic"], "in_general": "Dynamical mean-field theory solves open d shells' density–density repulsion by quantum Monte Carlo, without magnetic order, spin–orbit coupling or correlations between atoms. It starts from DFT, with a fixed U lowering anions' p levels. U is from linear response (±0.5 eV), and J 70% of the atom's. Gaps are mostly within 1 eV of measurement (Fe₂O₃'s is nearly doubled), γ within about threefold. Some Mott insulators stay metallic. Its bands are r²SCAN's, or PBEsol's if that loop fails, lets a d count run away or loses a high spin. In our tests its gaps on r²SCAN's and PBEsol's bands differed by up to about 0.8 eV, either way. On r²SCAN's its γ was lower in 9 of 10 metals, typically by 15%, and so further below measurement in 8. On r²SCAN's bands over a third of the high-spin oxides of Mn, Fe and Co didn't settle, and so got no values. On PBEsol's, the fluoride MnF₂'s gap is 2 to 4 eV too narrow. Quantum ESPRESSO gives the bands and U. TRIQS gives the orbitals and lattice sums, and w2dynamics the Monte Carlo, which TRIQS repeats. Our own scripts run the loop, fit the self-energy, and derive gaps, masses and γ.", "caveats": ["Hund's coupling, the double counting and the use of a U on anions were chosen here to suit measured gaps, masses and heat capacities, perhaps including this crystal's.", "The semiconductor called ReSi₂ lacks an eighth of that Si. This is Re₄Si₇, with those vacancies ordered."]}, "caution": "Some of these results are doubtful; see the notes after them.", "structure": {"cell": {"a": 23.149, "b": 3.141, "c": 8.287, "beta": 92.82}, "sites": [["Re", "2a", 0, 0, 0], ["Re", "2a", 0.1161, 0, 0.8585], ["Re", "2a", 0.2455, 0, 0.7395], ["Re", "2a", 0.3711, 0, 0.6078], ["Re", "2a", 0.4972, 0, 0.4774], ["Re", "2a", 0.6223, 0, 0.3676], ["Re", "2a", 0.7462, 0, 0.2566], ["Re", "2a", 0.8706, 0, 0.1137], ["Si", "2a", 0.0381, 0, 0.2838], ["Si", "2a", 0.0774, 0, 0.5743], ["Si", "2a", 0.1728, 0, 0.1298], ["Si", "2a", 0.2035, 0, 0.4497], ["Si", "2a", 0.3287, 0, 0.3127], ["Si", "2a", 0.3414, 0, 0.8926], ["Si", "2a", 0.4528, 0, 0.1852], ["Si", "2a", 0.5301, 0, 0.7793], ["Si", "2a", 0.5823, 0, 0.0718], ["Si", "2a", 0.6634, 0, 0.6761], ["Si", "2a", 0.7597, 0, 0.9702], ["Si", "2a", 0.7896, 0, 0.5454], ["Si", "2a", 0.9157, 0, 0.4161], ["Si", "2a", 0.9227, 0, 0.797]], "relaxed_in": "r²SCAN", "starting_structure": "a calculated one from the Materials Project"}, "values": {"paramagnet's_state_by_DMFT_(insulator_semimetal_bad_metal_damped_metal_or_Fermi_liquid)": "semimetal", "paramagnet's_gap_by_DMFT_in_eV": 0, "magnetic_ions'_share_of_the_states_at_the_poorer_edge_of_the_gap_by_DMFT_taken_as_0_if_there_is_no_gap_or_a_wide_band_sets_it_in_%": 0, "mass_enhancement_by_DMFT": null, "electronic_heat_capacity_coefficient_γ_by_DMFT_per_formula_unit_in_mJ/(mol_K²)": null, "paramagnet's_largest_lasting_local_moment_along_one_axis_by_DMFT_in_μB": 0.0, "largest_instantaneous_local_moment_along_one_axis_by_DMFT_in_μB": 1.56}, "notes_on_the_results": {"notes": ["DFT+DMFT of the paramagnet at 600 K, by w2dynamics and TRIQS on Quantum ESPRESSO's r²SCAN bands without spin (with a GGA's pseudopotentials). The d shells have U from linear response in PBEsol and J at 70% of the free atom's: 3.6 and 0.53 eV for Re1; 3.7 and 0.53 eV for Re2; 3.6 and 0.53 eV for Re3; 3.6 and 0.53 eV for Re4; 3.6 and 0.53 eV for Re5; 3.8 and 0.53 eV for Re6; 3.6 and 0.53 eV for Re7; 3.6 and 0.53 eV for Re8. Spin–orbit coupling is left out, though in Re it can decide the state. The double counting is fixed at the bands' own d counts, which holds the shells near those, in place of the density's feedback.", "The paramagnet has no gap. Within a few kT of the Fermi level it has 0.02 states per eV per atom, against 0.04 in the bands. That is a semimetal, or a gap too narrow to survive at 600 K, so no mass is given. A gap under 0.2 eV counts as none here.", "Re1's d shell holds 6.75 electrons with its share of the bonds (6.71 in the bands), and that number fluctuates by ±1.12. Electrons in each orbital (x lies along a, and z at right angles to a and b): mixed 1.25; dyz 1.47; mixed 1.47; dxy 1.52; dx²−y² 1.04.", "Re1's moment is 1.54 μB at any instant, as a root mean square along one axis, and 0.00 μB of that lasts rather than being screened. Independent electrons with these occupations would have 1.45 μB at any instant. Its d states peak at about −3.0 and +2.2 eV from the Fermi level.", "Re2's d shell holds 6.69 electrons with its share of the bonds (6.65 in the bands), and that number fluctuates by ±1.11. Electrons in each orbital, lowest level first (x lies along a, and z at right angles to a and b): dyz 1.46; mixed 1.49; dxy 1.51; mixed 1.20; dx²−y² 1.04.", "Re2's moment is 1.55 μB at any instant, as a root mean square along one axis, and 0.04 μB of that lasts rather than being screened. Independent electrons with these occupations would have 1.46 μB at any instant. Its d states peak at about −3.2 and +2.2 eV from the Fermi level.", "Re3's d shell holds 6.68 electrons with its share of the bonds (6.64 in the bands), and that number fluctuates by ±1.12. Electrons in each orbital, lowest level first (x lies along a, and z at right angles to a and b): dyz 1.44; mixed 1.48; dxy 1.54; mixed 1.19; dx²−y² 1.02.", "Re3's moment is 1.55 μB at any instant, as a root mean square along one axis, and 0.04 μB of that lasts rather than being screened. Independent electrons with these occupations would have 1.46 μB at any instant. Its d states peak at about −3.0 and +2.0 eV from the Fermi level.", "Re4's d shell holds 6.69 electrons with its share of the bonds (6.65 in the bands), and that number fluctuates by ±1.12. Electrons in each orbital, lowest level first: 1.44; 1.48; 1.54; 1.19; 1.03.", "Re4's moment is 1.55 μB at any instant, as a root mean square along one axis, and 0.00 μB of that lasts rather than being screened. Independent electrons with these occupations would have 1.46 μB at any instant. Its d states peak at about −3.1 and +2.0 eV from the Fermi level.", "Re5's d shell holds 6.68 electrons with its share of the bonds (6.64 in the bands), and that number fluctuates by ±1.12. Electrons in each orbital, lowest level first (x lies along a, and z at right angles to a and b): mixed 1.45; mixed 1.50; mixed 1.52; mixed 1.18; dx²−y² 1.03.", "Re5's moment is 1.55 μB at any instant, as a root mean square along one axis, and 0.00 μB of that lasts rather than being screened. Independent electrons with these occupations would have 1.46 μB at any instant. Its d states peak at about −3.2 and +2.2 eV from the Fermi level.", "Re6's d shell holds 6.62 electrons with its share of the bonds (6.58 in the bands), and that number fluctuates by ±1.12. Electrons in each orbital, lowest level first (x lies along a, and z at right angles to a and b): mixed 1.46; mixed 1.48; mixed 1.47; mixed 1.18; dx²−y² 1.03.", "Re6's moment is 1.56 μB at any instant, as a root mean square along one axis, and 0.03 μB of that lasts rather than being screened. Independent electrons with these occupations would have 1.47 μB at any instant. Its d states peak at about −3.2, −1.3 and +2.0 eV from the Fermi level.", "Re7's d shell holds 6.73 electrons with its share of the bonds (6.69 in the bands), and that number fluctuates by ±1.13. Electrons in each orbital, lowest level first (x lies along a, and z at right angles to a and b): mixed 1.46; mixed 1.48; mixed 1.54; mixed 1.22; dx²−y² 1.03.", "Re7's moment is 1.54 μB at any instant, as a root mean square along one axis, and 0.05 μB of that lasts rather than being screened. Independent electrons with these occupations would have 1.45 μB at any instant. Its d states peak at about −3.0 and +2.1 eV from the Fermi level.", "Re8's d shell holds 6.58 electrons with its share of the bonds (6.55 in the bands), and that number fluctuates by ±1.12. Electrons in each orbital (x lies along a, and z at right angles to a and b): dyz 1.44; mixed 1.42; dxy 1.56; mixed 1.18; dx²−y² 0.98.", "Re8's moment is 1.56 μB at any instant, as a root mean square along one axis, and 0.00 μB of that lasts rather than being screened. Independent electrons with these occupations would have 1.46 μB at any instant. Its d states peak at about −3.1 and +2.0 eV from the Fermi level. Peaks that lie over 1 eV away are rough, and may merge. A broad band may give none, though it holds many states. A lasting moment is the square root of the spin's correlation over an imaginary time of ħ/2kT. In a Fermi liquid it shrinks on cooling, and under about 0.15 μB it can't be told from zero."], "on_the_method": {"caveats": ["The paramagnet has no gap. Within a few kT of the Fermi level it has 0.02 states per eV per atom, against 0.04 in the bands. That is a semimetal, or a gap too narrow to survive at 600 K, so no mass is given."]}}, "run_times": {"this_calculation": ["Quantum ESPRESSO, DFPT@PBEsol linear-response Hubbard U with its ground state (22 atoms, 8 perturbed atoms, coarse k- and q-meshes): 4.7 h on 16 vCPUs (Intel Xeon)."]}}